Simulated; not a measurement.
{"subject": "A step of wet etching: the Sn–O bond of Sn(OH)₃–OSn(OH)₃, attacked in water by HF₂⁻, with 3 further water molecules", "context": "The cluster is a free molecule that stands for one site of SnO₂, with no lattice to hold it. A metal starts with at most four neighbours here, fewer than it has in many solids, and so may react far more easily than its film. Its levels include its uptake of water, which is taken to be fast, so they aren't like for like with a nonmetal's. It can take up only the case's own few waters, which it shares with any second metal, so it may still have too few. The etchant is met in buffered and dilute HF. Clusters and etchants are crossed systematically, so this needn't be a workable etch, and one step's rate isn't a film's etch rate.", "cluster_smiles": "[OH][Sn]([OH])([OH])[O:2][Sn:1]([OH])([OH])[OH]", "etchant_smiles": "[F-:3].F", "numbered_atoms": "1 is the centre, 2 leaves it, and 3 or an atom like it attacks. Protons on N, O, S and halogens are free to move, so the names are of the starting forms.", "total_charge": -1, "method": {"search": "A learned potential (OrbMol-v2), with a correction for the solvent that we fitted to DFT, searched at random for the complexes, intermediates and saddles, with protons passing directly or by way of the other molecules. It kept only paths on which the named etchant breaks the named bond, though a water may bind the centre too, and which leave the cluster's other bonds whole. So an attack by another of the molecules, on another bond or on a capping group may be faster. It also left out structures with a further bridge to a metal, which can be much lower. Most of that search ran on a quicker network that we taught to copy the potential, which then refined the lowest. A second search tried more of the waters on each metal, and other ways of sharing them and their protons, at the minima and saddles of the likelier paths, and a third did so again at those that then seemed to decide the barrier. DFT converged those that seemed clearly lower, and ωB97M-V chose among them. B3LYP-D4 binds each of a metal's ligands about 10 kJ/mol more weakly than ωB97M-V. That, and its liking for H₃O⁺, were then allowed for in choosing those forms, the paths and the side wells. All structures are closed shells, so no path by way of radicals, or of the solid's own electrons and holes, was searched.", "structures_and_vibrations": "B3LYP-D4 in PySCF, in a C-PCM continuum of water with SMD's radii (but at least 2 Å for metals), then converged the lowest candidates, followed each saddle downhill to both its ends by relaxations in short steps, and gave the vibrations, by differences of its forces. Its basis is def2-SVP on H to F, and def2-TZVP on heavier atoms without the main groups' f functions, with diffuse functions on N, chalcogens and halogens. Every structure, vibration and energy here is from DFT or beyond. ", "energies": "Final energies are single points by PySCF, in the def2-TZVPD basis with density fitting, in SMD's continuum of water at 25 °C, with SMD18's radii for Br and I and at least 2 Å for each metal. Elements past Kr have def2's scalar-relativistic core potentials, and there is no other relativity, no spin–orbit coupling and no counterpoise correction. The second continuum is C-PCM, with 1.2 times the van der Waals radii (1.32 Å for H, and at least 2.4 Å for metals) and no surface tensions. The values in a vacuum are on the same structures. There most ions with two or more negative charges don't bind their last electrons, which only the basis holds in. CCSD(T) is a composite estimate of its basis limit in a vacuum, with ωB97M-V's solvation energy added: Hartree–Fock in quadruple zeta, MP2's correlation extrapolated from triple and quadruple zeta (both by PySCF), and Psi4's DLPNO-CCSD(T) less its local MP2 in triple zeta, with its normal cut-offs, but for a tight one on pairs and looser ones on triples. The bases are jun-cc-pV(n+d)Z for H, B to F and Al to Cl, cc-pwCVnZ for the d block, and aug-cc-pwCVnZ less its highest diffuse shell for the heavier p block, with core potentials from Cu on. The d block's outer cores and the heavier p block's d shells are correlated, and other cores are frozen. On 14 small reactions of ours, the local approximation was 0.014 eV (0.6% of their mean size) from canonical CCSD(T) on average, and at most 0.04 eV (3%), and bound every complex a little too weakly.", "charges_and_bond_orders": "Charges, Wiberg's bond orders (both in intrinsic atomic orbitals) and frontier levels are ωB97M-V's in SMD. Atoms are numbered by their lines in that point's own structure, and angles are in degrees.", "free_energies": "A free energy adds to each method's energy the zero-point and thermal terms of a rigid rotor and harmonic oscillator, with Grimme's free-rotor entropy for soft modes, at 1 mol/L. Each state is the lowest arrangement that was found for it, with no symmetry number or entropy of conformers, so values are for one bond. Changes of conformer and of hydrogen bonds, the moves of protons away from an intermediate's centre or within the reactants' and products' complexes, and a metal's uptake of water are all taken to be fast.", "barriers_and_rates": "The barrier is the largest rise in free energy along the path, from the separate reactants, their complex, or any intermediate that is reached before that rise's top. B3LYP-D4, with estimated thermal terms, judges which minima off the path are so reached. But where such a minimum seemed deep enough to raise the barrier, and its way in lay within about 30 kJ/mol of that top, ωB97M-V at 25 °C settles it for all methods. Every method's barrier is along the path that is lowest by ωB97M-V, which needn't be its own lowest. Rates are Eyring's, with no tunnelling or recrossing. The continuum is that of pure water at 25 °C at every temperature, which is a rough stand-in for a hot or concentrated bath, and its own entropy is counted in the energy. Bringing molecules together costs a gas's entropy here, so a barrier from the separate reactants probably grows too fast with temperature, by roughly 15 kJ/mol in 100 K, and these rates give no reliable activation energy."}, "known_errors": "These calculations missed their check against measurements, in every method. On 31 measured rates of molecules in water, ωB97M-V's barriers are 13 kJ/mol (17%) off on average, which is over a hundredfold in rate. It orders 49 of 53 clearly different pairs of molecules' rates rightly, but its differences are about as far off as the measured ones are large. Against 19 etch rates of Si, Ge and their compounds, each taken as one site's barrier, it's 27 kJ/mol (30%) off, and orders only 16 of 21 clear pairs rightly, so it doesn't predict selectivities. Its 22 activation energies are 30 kJ/mol (51%) too low on average. No molecule tested an oxidation, fluoride's attack on Si, or any bond of Si or Ge but Si–O, and nothing tested HfO₂, ZrO₂, a low-k film or any III–V compound but AlN. For metals, ωB97M-V's barriers are 15 kJ/mol (29%) too low on average for eight exchanges on dissolved Al and Ga. Against nine etch rates of metals' oxides they are 44 (54%) too low, and order only 8 of 14 clear pairs rightly. In our own tests, three new searches in place of the one, with an earlier and less thorough way of following them up, moved 102 barriers by 4 kJ/mol (6%) on average, 13 of them by over 10, and by at most 26. Converging and vibrating the structures again in a triple-zeta basis on every atom moved 21 smaller cases' barriers by 1.2 kJ/mol (1.4%) on average, and by at most 4. The forces leave out the grid's response. Adding it, on a finer grid, moved 34 structures' free energies by 0.3 kJ/mol on average (0.4% of a typical barrier), and by at most 3.", "separate_reactants": {"about": "The zero of every level is the cluster alone at 1 mol/L, and the etchant together with its waters at 1 mol/L, each in the continuum. Its metal has taken up no more water there, so the other levels include any that it then binds. The etchant's waters are arranged as in a further search, for forms with fewer hydrogen bonds, whose softer vibrations lower the free energy. ", "cluster": {"centre": "Sn6", "centre's_charge": 2.04, "centre's_neighbours": [{"atoms": "Sn6–O5", "group": "O(Sn), which leaves", "length_ang": 1.967, "bond_order": 0.71, "charge": -1.03, "hydrogen_bonds_accepted": 0}, {"atoms": "Sn6–O7", "group": "OH", "length_ang": 1.975, "bond_order": 0.72, "charge": -0.91, "hydrogen_bonds_accepted": 0, "angle_from_the_leaving_atom": 105}, {"atoms": "Sn6–O8", "group": "OH", "length_ang": 1.995, "bond_order": 0.66, "charge": -0.9, "hydrogen_bonds_accepted": 1, "angle_from_the_leaving_atom": 103}, {"atoms": "Sn6–O9", "group": "OH", "length_ang": 1.979, "bond_order": 0.71, "charge": -0.91, "hydrogen_bonds_accepted": 0, "angle_from_the_leaving_atom": 114}], "highest_filled_eV": -11.376, "lowest_empty_eV": -0.592}, "etchant_with_its_waters": {"molecules": "HF₂⁻ + 3 H₂O", "highest_filled_eV": -11.33, "imaginary_modes_counted_as_real_per_cm": ["52i"]}}, "mechanism": "binding first: the metal takes a new group, beside its waters or in place of one, and the bond breaks afterwards", "lowest_path_found": [{"point": "the reactants' complex", "molecules": "Sn₂H₁₂O₁₀ + HF₂⁻", "free_energy_at_25_C_kJ_per_mol": {"ωB97M-V": -79.6, "PBE0-D3(BJ)": -67.1, "r²SCAN-D4": -94.3, "LC-ωPBE-D3(BJ)": -73.6, "ωB97M-V in C-PCM": -99.5}, "energy_without_thermal_terms_by_ωB97M-V_kJ_per_mol": -165.4, "centre": "Sn6", "centre's_charge": 2.0, "centre's_neighbours": [{"atoms": "Sn6–O5", "group": "OH(Sn), which leaves", "length_ang": 2.136, "bond_order": 0.4, "charge": -0.86, "hydrogen_bonds_accepted": 0}, {"atoms": "Sn6–O7", "group": "OH", "length_ang": 2.02, "bond_order": 0.59, "charge": -0.89, "hydrogen_bonds_accepted": 1, "angle_from_the_leaving_atom": 83}, {"atoms": "Sn6–O8", "group": "OH", "length_ang": 2.033, "bond_order": 0.61, "charge": -0.96, "hydrogen_bonds_accepted": 0, "angle_from_the_leaving_atom": 176}, {"atoms": "Sn6–O9", "group": "OH", "length_ang": 2.017, "bond_order": 0.59, "charge": -0.89, "hydrogen_bonds_accepted": 1, "angle_from_the_leaving_atom": 85}, {"atoms": "Sn6–O13", "group": "OH", "length_ang": 2.001, "bond_order": 0.66, "charge": -0.94, "hydrogen_bonds_accepted": 0, "angle_from_the_leaving_atom": 84}]}, {"point": "saddle 1", "what": "Between the two ends of its descents, Sn6–F10 forms and H20 moves from F10 to F11.", "unstable_mode_per_cm": "83i", "that_mode_mostly_changes": ["Sn6–F10", "F11–H20"], "free_energy_at_25_C_kJ_per_mol": {"ωB97M-V": -69.1, "PBE0-D3(BJ)": -47.6, "r²SCAN-D4": -85.9, "LC-ωPBE-D3(BJ)": -54.9, "ωB97M-V in C-PCM": -86.0}, "energy_without_thermal_terms_by_ωB97M-V_kJ_per_mol": -167.7, "centre": "Sn6", "centre's_charge": 1.96, "centre's_neighbours": [{"atoms": "Sn6–O5", "group": "OH(Sn), which leaves", "length_ang": 2.191, "bond_order": 0.36, "charge": -0.86, "hydrogen_bonds_accepted": 0}, {"atoms": "Sn6–O7", "group": "OH", "length_ang": 2.028, "bond_order": 0.61, "charge": -0.96, "hydrogen_bonds_accepted": 0, "angle_from_the_leaving_atom": 175}, {"atoms": "Sn6–O8", "group": "OH", "length_ang": 2.017, "bond_order": 0.62, "charge": -0.96, "hydrogen_bonds_accepted": 0, "angle_from_the_leaving_atom": 83}, {"atoms": "Sn6–O9", "group": "OH", "length_ang": 2.034, "bond_order": 0.57, "charge": -0.88, "hydrogen_bonds_accepted": 1, "angle_from_the_leaving_atom": 79}, {"atoms": "Sn6–F10", "group": "FH", "length_ang": 2.49, "bond_order": 0.16, "charge": -0.58, "hydrogen_bonds_accepted": 0, "angle_from_the_leaving_atom": 109}, {"atoms": "Sn6–O13", "group": "OH", "length_ang": 2.036, "bond_order": 0.57, "charge": -0.89, "hydrogen_bonds_accepted": 1, "angle_from_the_leaving_atom": 81}], "other_changing_bonds": [{"atoms": "F10–H20", "length_ang": 1.122, "bond_order": 0.42}, {"atoms": "F11–H20", "length_ang": 1.165, "bond_order": 0.39}]}, {"point": "intermediate 1", "what": "an intermediate with the bond whole, and a new group other than water on the metal", "molecules": "Sn₂H₁₃O₁₀F + F⁻", "free_energy_at_25_C_kJ_per_mol": {"ωB97M-V": -107.8, "PBE0-D3(BJ)": -89.5, "r²SCAN-D4": -127.8, "LC-ωPBE-D3(BJ)": -101.2, "ωB97M-V in C-PCM": -126.8}, "energy_without_thermal_terms_by_ωB97M-V_kJ_per_mol": -203.1, "centre": "Sn6", "centre's_charge": 1.98, "centre's_neighbours": [{"atoms": "Sn6–O5", "group": "OH(Sn), which leaves", "length_ang": 2.109, "bond_order": 0.43, "charge": -0.87, "hydrogen_bonds_accepted": 0}, {"atoms": "Sn6–O7", "group": "OH₂", "length_ang": 2.234, "bond_order": 0.31, "charge": -0.74, "hydrogen_bonds_accepted": 0, "angle_from_the_leaving_atom": 86}, {"atoms": "Sn6–O8", "group": "OH", "length_ang": 2.066, "bond_order": 0.51, "charge": -0.87, "hydrogen_bonds_accepted": 1, "angle_from_the_leaving_atom": 86}, {"atoms": "Sn6–O9", "group": "OH", "length_ang": 2.036, "bond_order": 0.59, "charge": -0.97, "hydrogen_bonds_accepted": 0, "angle_from_the_leaving_atom": 175}, {"atoms": "Sn6–F10", "group": "F", "length_ang": 2.024, "bond_order": 0.45, "charge": -0.69, "hydrogen_bonds_accepted": 0, "angle_from_the_leaving_atom": 89}, {"atoms": "Sn6–O13", "group": "OH", "length_ang": 2.03, "bond_order": 0.59, "charge": -0.97, "hydrogen_bonds_accepted": 0, "angle_from_the_leaving_atom": 87}]}, {"point": "saddle 2", "what": "Between the two ends of its descents, Sn6–F11 forms.", "unstable_mode_per_cm": "87i", "that_mode_mostly_changes": ["Sn6–F11"], "free_energy_at_25_C_kJ_per_mol": {"ωB97M-V": -75.9, "PBE0-D3(BJ)": -59.8, "r²SCAN-D4": -93.1, "LC-ωPBE-D3(BJ)": -67.5, "ωB97M-V in C-PCM": -97.2}, "energy_without_thermal_terms_by_ωB97M-V_kJ_per_mol": -178.4, "centre": "Sn6", "centre's_charge": 2.01, "centre's_neighbours": [{"atoms": "Sn6–O5", "group": "OH(Sn), which leaves", "length_ang": 2.135, "bond_order": 0.4, "charge": -0.86, "hydrogen_bonds_accepted": 0}, {"atoms": "Sn6–O7", "group": "OH", "length_ang": 2.009, "bond_order": 0.61, "charge": -0.89, "hydrogen_bonds_accepted": 1, "angle_from_the_leaving_atom": 92}, {"atoms": "Sn6–O8", "group": "OH", "length_ang": 2.008, "bond_order": 0.62, "charge": -0.91, "hydrogen_bonds_accepted": 1, "angle_from_the_leaving_atom": 87}, {"atoms": "Sn6–O9", "group": "OH", "length_ang": 1.994, "bond_order": 0.68, "charge": -0.93, "hydrogen_bonds_accepted": 0, "angle_from_the_leaving_atom": 90}, {"atoms": "Sn6–F10", "group": "F", "length_ang": 2.023, "bond_order": 0.46, "charge": -0.69, "hydrogen_bonds_accepted": 0, "angle_from_the_leaving_atom": 177}, {"atoms": "Sn6–F11", "group": "F", "length_ang": 2.972, "bond_order": 0.07, "charge": -0.68, "hydrogen_bonds_accepted": 2, "angle_from_the_leaving_atom": 74}]}, {"point": "intermediate 2", "what": "an intermediate with the bond whole, and a new group other than water on the metal", "molecules": "Sn₂H₁₁O₉F₂⁻ + H₂O", "free_energy_at_25_C_kJ_per_mol": {"ωB97M-V": -146.4, "PBE0-D3(BJ)": -123.8, "r²SCAN-D4": -161.7, "LC-ωPBE-D3(BJ)": -138.1, "ωB97M-V in C-PCM": -167.3}, "energy_without_thermal_terms_by_ωB97M-V_kJ_per_mol": -244.2, "centre": "Sn6", "centre's_charge": 2.02, "centre's_neighbours": [{"atoms": "Sn6–O5", "group": "OH(Sn), which leaves", "length_ang": 2.154, "bond_order": 0.37, "charge": -0.86, "hydrogen_bonds_accepted": 0}, {"atoms": "Sn6–O7", "group": "OH", "length_ang": 2.039, "bond_order": 0.57, "charge": -0.93, "hydrogen_bonds_accepted": 1, "angle_from_the_leaving_atom": 89}, {"atoms": "Sn6–O8", "group": "OH", "length_ang": 2.059, "bond_order": 0.52, "charge": -0.88, "hydrogen_bonds_accepted": 1, "angle_from_the_leaving_atom": 84}, {"atoms": "Sn6–O9", "group": "OH", "length_ang": 2.074, "bond_order": 0.49, "charge": -0.89, "hydrogen_bonds_accepted": 1, "angle_from_the_leaving_atom": 91}, {"atoms": "Sn6–F10", "group": "F", "length_ang": 2.023, "bond_order": 0.45, "charge": -0.69, "hydrogen_bonds_accepted": 0, "angle_from_the_leaving_atom": 87}, {"atoms": "Sn6–F11", "group": "F", "length_ang": 2.022, "bond_order": 0.46, "charge": -0.69, "hydrogen_bonds_accepted": 0, "angle_from_the_leaving_atom": 175}]}, {"point": "saddle 3", "what": "Between the two ends of its descents, Sn6–O5 breaks.", "unstable_mode_per_cm": "55i", "that_mode_mostly_changes": ["O5–Sn6"], "free_energy_at_25_C_kJ_per_mol": {"ωB97M-V": -92.7, "PBE0-D3(BJ)": -72.8, "r²SCAN-D4": -105.2, "LC-ωPBE-D3(BJ)": -81.6, "ωB97M-V in C-PCM": -116.4}, "energy_without_thermal_terms_by_ωB97M-V_kJ_per_mol": -189.0, "centre": "Sn6", "centre's_charge": 2.03, "centre's_neighbours": [{"atoms": "Sn6–O5", "group": "OH(Sn), which leaves", "length_ang": 3.136, "bond_order": 0.05, "charge": -0.9, "hydrogen_bonds_accepted": 1}, {"atoms": "Sn6–O7", "group": "OH", "length_ang": 1.994, "bond_order": 0.67, "charge": -0.94, "hydrogen_bonds_accepted": 0, "angle_from_the_leaving_atom": 168}, {"atoms": "Sn6–O8", "group": "OH", "length_ang": 1.987, "bond_order": 0.68, "charge": -0.95, "hydrogen_bonds_accepted": 0, "angle_from_the_leaving_atom": 58}, {"atoms": "Sn6–O9", "group": "OH", "length_ang": 2.016, "bond_order": 0.59, "charge": -0.87, "hydrogen_bonds_accepted": 1, "angle_from_the_leaving_atom": 74}, {"atoms": "Sn6–F10", "group": "F", "length_ang": 2.058, "bond_order": 0.39, "charge": -0.65, "hydrogen_bonds_accepted": 1, "angle_from_the_leaving_atom": 84}, {"atoms": "Sn6–F11", "group": "F", "length_ang": 2.03, "bond_order": 0.45, "charge": -0.69, "hydrogen_bonds_accepted": 0, "angle_from_the_leaving_atom": 94}]}, {"point": "the products' complex", "molecules": "SnH₈O₆ + SnH₅O₄F₂⁻", "free_energy_at_25_C_kJ_per_mol": {"ωB97M-V": -125.0, "PBE0-D3(BJ)": -103.1, "r²SCAN-D4": -141.2, "LC-ωPBE-D3(BJ)": -117.2, "ωB97M-V in C-PCM": -146.0}, "energy_without_thermal_terms_by_ωB97M-V_kJ_per_mol": -218.0, "centre": "Sn6", "centre's_charge": 2.02, "centre's_neighbours": [{"atoms": "Sn6–O5", "group": "OH₂(Sn), which leaves", "length_ang": 3.978, "bond_order": 0, "charge": -0.74, "hydrogen_bonds_accepted": 0}, {"atoms": "Sn6–O7", "group": "OH", "length_ang": 2.048, "bond_order": 0.53, "charge": -0.88, "hydrogen_bonds_accepted": 1}, {"atoms": "Sn6–O8", "group": "OH", "length_ang": 2.028, "bond_order": 0.6, "charge": -0.97, "hydrogen_bonds_accepted": 0}, {"atoms": "Sn6–O9", "group": "OH₂", "length_ang": 2.203, "bond_order": 0.33, "charge": -0.75, "hydrogen_bonds_accepted": 0}, {"atoms": "Sn6–F10", "group": "F", "length_ang": 2.023, "bond_order": 0.45, "charge": -0.69, "hydrogen_bonds_accepted": 0}, {"atoms": "Sn6–F11", "group": "F", "length_ang": 2.027, "bond_order": 0.45, "charge": -0.69, "hydrogen_bonds_accepted": 0}, {"atoms": "Sn6–O12", "group": "OH", "length_ang": 2.059, "bond_order": 0.51, "charge": -0.89, "hydrogen_bonds_accepted": 1}]}], "barrier": {"at_25_C_kJ_per_mol": {"ωB97M-V": 53.7, "PBE0-D3(BJ)": 50.9, "r²SCAN-D4": 56.5, "LC-ωPBE-D3(BJ)": 56.4, "ωB97M-V in C-PCM": 51.0}, "range_over_the_methods_kJ_per_mol": 5.6, "that_range_as_percent_of_ωB97M-V's_barrier": 10, "by_ωB97M-V_it_runs": "from intermediate 2 to saddle 3", "its_parts_by_ωB97M-V_kJ_per_mol": {"energy_in_a_vacuum": 3.8, "the_continuum": 51.5, "zero_point_energy": 0.1, "thermal_enthalpy": 0.4, "minus_T_times_entropy": -1.9}, "the_same_rise_by_the_structures'_B3LYP-D4_kJ_per_mol": 55.1}, "rates": [{"celsius": 25, "barrier_by_ωB97M-V_kJ_per_mol": 53.7, "log10_of_the_rate_per_second_with_1_mol_per_L_of_etchant": {"ωB97M-V": 3.4, "PBE0-D3(BJ)": 3.9, "r²SCAN-D4": 2.9, "LC-ωPBE-D3(BJ)": 2.9, "ωB97M-V in C-PCM": 3.9}}, {"celsius": 80, "barrier_by_ωB97M-V_kJ_per_mol": 53.8, "log10_of_the_rate_per_second_with_1_mol_per_L_of_etchant": {"ωB97M-V": 4.9, "PBE0-D3(BJ)": 5.3, "r²SCAN-D4": 4.5, "LC-ωPBE-D3(BJ)": 4.5, "ωB97M-V in C-PCM": 5.3}}], "other_minima": [{"point": "intermediate 3", "what": "an intermediate with the bond whole, and a new group other than water on the metal", "molecules": "Sn₂H₁₁O₉F₂⁻ + H₂O", "free_energy_at_25_C_kJ_per_mol": {"ωB97M-V": -116.5, "PBE0-D3(BJ)": -92.7, "r²SCAN-D4": -132.5, "LC-ωPBE-D3(BJ)": -104.9, "ωB97M-V in C-PCM": -137.0}, "energy_without_thermal_terms_by_ωB97M-V_kJ_per_mol": -218.0, "centre": "Sn6", "centre's_charge": 1.98, "centre's_neighbours": [{"atoms": "Sn6–O5", "group": "O(Sn), which leaves", "length_ang": 1.994, "bond_order": 0.64, "charge": -1.07, "hydrogen_bonds_accepted": 0}, {"atoms": "Sn6–O7", "group": "OH", "length_ang": 2.031, "bond_order": 0.6, "charge": -0.97, "hydrogen_bonds_accepted": 0, "angle_from_the_leaving_atom": 176}, {"atoms": "Sn6–O8", "group": "OH₂", "length_ang": 2.247, "bond_order": 0.3, "charge": -0.75, "hydrogen_bonds_accepted": 0, "angle_from_the_leaving_atom": 89}, {"atoms": "Sn6–O9", "group": "OH", "length_ang": 2.073, "bond_order": 0.49, "charge": -0.9, "hydrogen_bonds_accepted": 1, "angle_from_the_leaving_atom": 94}, {"atoms": "Sn6–F10", "group": "F", "length_ang": 2.035, "bond_order": 0.44, "charge": -0.69, "hydrogen_bonds_accepted": 0, "angle_from_the_leaving_atom": 90}, {"atoms": "Sn6–F11", "group": "F", "length_ang": 2.055, "bond_order": 0.4, "charge": -0.66, "hydrogen_bonds_accepted": 1, "angle_from_the_leaving_atom": 89}]}], "ways_into_side_wells": [{"from": "intermediate 2", "to": "intermediate 3", "point": "saddle 4", "what": "Between the two ends of its descents, H22 moves from O13 to O7 and H24 moves from O5 to O13.", "unstable_mode_per_cm": "1104i", "that_mode_mostly_changes": ["O7–H22", "O13–H22", "O5–H24", "O13–H24"], "free_energy_at_25_C_kJ_per_mol": {"ωB97M-V": -100.5, "PBE0-D3(BJ)": -86.7, "r²SCAN-D4": -130.2, "LC-ωPBE-D3(BJ)": -96.7, "ωB97M-V in C-PCM": -122.9}, "energy_without_thermal_terms_by_ωB97M-V_kJ_per_mol": -186.5, "centre": "Sn6", "centre's_charge": 2.0, "centre's_neighbours": [{"atoms": "Sn6–O5", "group": "O(Sn), which leaves", "length_ang": 2.063, "bond_order": 0.51, "charge": -0.98, "hydrogen_bonds_accepted": 1}, {"atoms": "Sn6–O7", "group": "OH", "length_ang": 2.134, "bond_order": 0.43, "charge": -0.82, "hydrogen_bonds_accepted": 1, "angle_from_the_leaving_atom": 86}, {"atoms": "Sn6–O8", "group": "OH", "length_ang": 2.068, "bond_order": 0.51, "charge": -0.89, "hydrogen_bonds_accepted": 1, "angle_from_the_leaving_atom": 94}, {"atoms": "Sn6–O9", "group": "OH", "length_ang": 2.063, "bond_order": 0.51, "charge": -0.9, "hydrogen_bonds_accepted": 1, "angle_from_the_leaving_atom": 90}, {"atoms": "Sn6–F10", "group": "F", "length_ang": 2.026, "bond_order": 0.45, "charge": -0.69, "hydrogen_bonds_accepted": 0, "angle_from_the_leaving_atom": 174}, {"atoms": "Sn6–F11", "group": "F", "length_ang": 2.027, "bond_order": 0.45, "charge": -0.69, "hydrogen_bonds_accepted": 0, "angle_from_the_leaving_atom": 91}], "other_changing_bonds": [{"atoms": "O5–H24", "length_ang": 1.302, "bond_order": 0.34}, {"atoms": "O7–H22", "length_ang": 1.245, "bond_order": 0.39}, {"atoms": "O13–H22", "length_ang": 1.183, "bond_order": 0.45}, {"atoms": "O13–H24", "length_ang": 1.138, "bond_order": 0.5}], "other_imaginary_modes_counted_as_real_per_cm": ["8i"]}], "net_reaction": {"about": "That bond's reaction with the neutral reagent, between separate molecules in the continuum with no explicit water, each at 1 mol/L but for water, which is pure. Against eight measured equilibria, ωB97M-V's net reactions are 28 kJ/mol (109%) too favourable for the four in which HF replaces a borate's OH, and 6 (47%) off on average for the rest. Against the NBS tables (Wagman et al., J. Phys. Chem. Ref. Data 11, Suppl. 2, 1982), ωB97M-V in SMD hydrates a lone HF 14 kJ/mol (43%) too weakly, and a water 4 kJ/mol (16%) too strongly, which by itself makes the side with HF too high.", "smiles": "F + [OH][Sn]([OH])([OH])[O][Sn]([OH])([OH])[OH] >> [OH][Sn]([OH])([OH])[F] + [OH][Sn]([OH])([OH])[OH]", "free_energy_at_25_C_kJ_per_mol": {"ωB97M-V": -36.4, "PBE0-D3(BJ)": -34.4, "r²SCAN-D4": -37.4, "LC-ωPBE-D3(BJ)": -36.9, "CCSD(T)": -28.8, "ωB97M-V in C-PCM": -29.8}, "energy_without_thermal_terms_by_ωB97M-V_kJ_per_mol": -13.9}, "other_saddles_or_held_points": {"about": "These are the structures' own B3LYP-D4 energies, with no thermal terms, above the reactants' complex. None is on the paths above.", "list": [{"between": ["intermediate 2", "an intermediate with the bond whole, and a new group other than water on the metal"], "is_a_saddle": true, "energy_kJ_per_mol": -3.8, "changing_bonds_ang": ["Sn–O 2.38", "O–H 1.19", "O–H 1.23"]}, {"between": ["intermediate 3", "an intermediate with the bond whole, and a new group other than water on the metal"], "is_a_saddle": true, "energy_kJ_per_mol": -3.6, "changing_bonds_ang": ["Sn–F 2.89"]}, {"between": ["the products' complex", "intermediate 1"], "is_a_saddle": true, "energy_kJ_per_mol": 8.1, "changing_bonds_ang": ["O–Sn 3.18"]}, {"between": ["intermediate 1", "an intermediate with the bond whole, and a new group other than water on the metal"], "is_a_saddle": true, "energy_kJ_per_mol": 11.7, "changing_bonds_ang": ["O–H 1.57", "O–H 1.31", "O–H 1.13", "O–H 1.03"]}, {"between": ["the products' complex", "an intermediate with the bond whole, and a new group other than water on the metal"], "is_a_saddle": true, "energy_kJ_per_mol": 14.9, "changing_bonds_ang": ["O–Sn 3.37"]}, {"between": ["the reactants' complex", "an intermediate with the bond whole, and a new group other than water on the metal"], "is_a_saddle": true, "energy_kJ_per_mol": 34.7, "changing_bonds_ang": ["Sn–F 3.01", "F–H 1.09", "F–H 1.21"]}]}, "starts_in_the_search": 9716, "series": ["M(OH)₃–OM(OH)₃, in which what changes is the element M", "Sn(OH)₃ bound to a metal through O, in which what changes is the group that leaves", "Sn(OH)₃–OSn(OH)₃ with each etchant"], "structures_ang": {"the separate cluster": ["O -0.421 2.334 -2.634", "Sn 0.180 0.632 -1.827", "O -1.184 -0.805 -1.900", "O 1.748 0.266 -2.974", "O 0.705 0.895 0.064", "Sn 0.072 -0.106 1.635", "O -0.636 1.274 2.857", "O -1.339 -1.302 0.886", "O 1.493 -1.067 2.622", "H -1.204 2.687 -2.177", "H -1.347 -1.128 -0.982", "H 2.152 -0.593 -2.761", "H -0.697 0.946 3.771", "H -1.331 -2.187 1.290", "H 1.810 -1.846 2.132"], "the reactants' complex": ["O -0.677 -1.940 -2.607", "Sn -1.111 -1.251 -0.745", "O -1.547 -2.996 0.192", "O -1.365 -0.373 1.229", "O -0.479 0.716 -1.270", "Sn 0.795 2.197 -0.405", "O -0.512 2.090 1.132", "O 2.089 3.509 0.453", "O 2.205 0.758 -0.484", "F -0.312 -1.653 3.212", "F 1.452 -2.591 2.110", "O 0.999 -1.542 -0.221", "O 0.324 3.267 -2.029", "O -2.988 -0.668 -1.250", "H 1.654 4.355 0.648", "H -1.459 -3.733 -0.432", "H -1.058 0.586 1.297", "H -0.157 2.511 1.932", "H 0.829 4.096 -2.040", "H 2.992 0.988 0.037", "H 0.254 -2.204 -2.663", "H 1.550 -0.700 -0.279", "H 1.180 -1.959 0.669", "H 0.583 -2.142 2.691", "H -0.967 -0.870 2.001", "H -3.630 -1.337 -0.966", "H -0.643 0.885 -2.212"], "saddle 1": ["O -1.834 -0.821 -2.740", "Sn -0.852 -1.523 -1.108", "O 0.454 -1.900 0.637", "O -2.300 -2.650 -0.252", "O -1.365 0.187 0.029", "Sn -0.149 1.632 1.140", "O 0.823 3.039 2.229", "O -1.941 2.491 1.485", "O -0.039 0.014 2.368", "F 2.247 0.968 1.006", "F 2.808 -0.901 -0.185", "O 0.147 -3.087 -1.908", "O 0.374 2.159 -0.756", "O 0.802 -0.218 -1.839", "H -1.826 3.331 1.958", "H 0.266 -1.253 1.393", "H -2.866 -2.103 0.315", "H 1.774 2.849 2.229", "H -2.706 -1.239 -2.808", "H 2.552 0.055 0.429", "H 0.670 0.735 -1.531", "H 0.123 -3.035 -2.876", "H -2.071 0.663 -0.440", "H 0.684 0.117 3.007", "H 1.165 2.721 -0.755", "H 1.659 -0.492 -1.432", "H 1.401 -1.740 0.405"], "intermediate 1": ["O -2.909 0.182 -2.430", "Sn -1.579 -0.208 -0.955", "O -3.128 -0.542 0.300", "O -1.460 1.891 -0.353", "O -0.216 -0.636 0.631", "Sn 1.472 0.306 1.473", "O 2.074 0.747 -0.632", "O 0.365 2.046 1.352", "O 3.159 1.237 2.133", "F 0.719 -0.067 3.315", "F -0.405 -3.232 0.542", "O 0.090 0.116 -2.112", "O 2.423 -1.481 1.329", "O -1.468 -2.332 -1.384", "H 0.932 2.822 1.217", "H -2.799 -0.701 1.198", "H -2.292 2.217 0.029", "H 2.854 0.235 -0.904", "H -0.984 -2.838 -0.545", "H 2.976 2.156 2.384", "H -2.458 0.407 -3.259", "H 1.321 0.507 -1.289", "H -0.083 0.751 -2.825", "H -0.949 -2.526 -2.182", "H 3.242 -1.460 1.847", "H -0.714 2.031 0.369", "H -0.185 -1.628 0.754"], "saddle 2": ["O -0.978 3.216 1.130", "Sn -0.828 1.205 0.923", "O 2.723 0.198 1.216", "O -2.594 0.776 1.819", "O -0.554 -0.836 0.373", "Sn 0.409 -1.932 -1.187", "O 0.773 -0.254 -2.229", "O 1.943 -2.210 0.079", "O -1.054 -3.285 -1.130", "F 1.260 -3.064 -2.631", "F -1.815 -0.460 -2.500", "O 0.971 1.520 -0.326", "O -1.924 1.309 -0.914", "O 0.404 0.818 2.517", "H -0.179 3.652 0.796", "H 2.526 -0.691 0.832", "H -1.802 2.144 -1.394", "H -0.097 -0.071 -2.654", "H 2.643 -2.750 -0.323", "H -1.800 -2.955 -0.602", "H -2.453 0.583 2.759", "H -0.827 -1.419 1.100", "H 0.921 0.941 -1.154", "H -1.884 0.487 -1.644", "H 2.001 0.340 1.877", "H 1.753 1.140 0.174", "H 0.463 1.597 3.093"], "intermediate 2": ["O 0.061 2.063 1.413", "Sn 1.570 0.683 0.589", "O 2.222 0.208 2.450", "O 2.580 -0.731 -0.479", "O -0.087 -0.631 0.740", "Sn -2.102 -0.656 -0.021", "O -1.695 -2.430 -0.940", "O -2.261 1.157 0.941", "O -1.508 0.343 -1.739", "F -2.620 -1.606 1.688", "F -4.046 -0.623 -0.579", "O 0.779 1.276 -1.349", "O 0.922 -2.458 -1.923", "O 2.810 2.263 0.357", "H 0.160 2.973 1.087", "H 0.749 2.239 -1.472", "H 3.140 -1.257 0.113", "H -1.916 -3.181 -0.366", "H 1.640 -0.451 2.859", "H -0.915 1.769 1.220", "H 1.465 -1.842 -1.380", "H 0.019 -2.438 -1.531", "H -1.500 -0.249 -2.508", "H 0.248 -1.543 0.764", "H -0.181 0.903 -1.561", "H -2.816 1.775 0.440", "H 3.280 2.445 1.186"], "saddle 3": ["O 1.242 2.692 1.726", "Sn 0.480 0.816 1.550", "O -1.387 1.664 0.656", "O 2.069 -0.305 2.230", "O 1.125 0.641 -0.374", "Sn -0.797 -0.335 -2.652", "O -1.949 -1.339 -3.932", "O 0.875 -1.308 -2.193", "O -1.626 1.346 -1.910", "F -1.816 -1.255 -1.120", "F 0.092 0.781 -4.097", "O 1.529 -2.767 1.325", "O -0.521 0.909 3.315", "O -0.570 -1.111 1.159", "H 1.046 3.062 2.601", "H -2.208 1.351 1.070", "H 2.104 -0.296 3.199", "H -1.748 -1.081 -4.846", "H 1.234 -0.767 -1.448", "H -1.491 1.542 -0.346", "H 1.918 -1.920 1.680", "H -1.298 2.127 -2.384", "H -1.075 -1.159 0.301", "H -0.873 0.037 3.551", "H 1.954 -2.903 0.464", "H 1.597 1.436 -0.663", "H 0.094 -1.856 1.139"], "the products' complex": ["O -3.569 -1.122 -0.261", "Sn -2.149 -0.044 0.727", "O -3.213 1.637 1.192", "O -0.727 -1.690 0.363", "O -0.461 0.939 1.747", "Sn 2.635 0.173 -0.630", "O 1.612 1.588 0.439", "O 3.449 -1.281 -1.787", "O 0.890 0.143 -1.974", "F 4.255 0.341 0.569", "F 3.369 1.632 -1.831", "O 1.752 -1.226 0.596", "O -2.450 -1.016 2.487", "O -1.363 0.754 -1.007", "H -3.615 -0.836 -1.187", "H 0.287 -1.486 0.443", "H -0.857 -2.110 -0.503", "H 1.485 2.408 -0.062", "H -4.098 1.583 0.799", "H -0.031 0.381 -1.556", "H -0.151 0.457 2.530", "H -3.011 -0.471 3.060", "H 0.782 -0.693 -2.457", "H -1.495 1.715 -1.038", "H 2.227 -2.070 0.569", "H 4.076 -0.898 -2.420", "H 0.374 1.191 1.191"], "intermediate 3": ["O 0.411 2.797 2.149", "Sn -0.410 1.472 0.847", "O 1.693 0.704 0.857", "O -2.271 2.247 1.148", "O -1.052 -0.124 -0.160", "Sn -0.251 -1.239 -1.606", "O 0.512 -2.291 -3.167", "O 0.331 0.649 -2.674", "O 1.635 -1.242 -0.745", "F -2.036 -1.234 -2.584", "F -0.762 -2.930 -0.556", "O 0.091 2.475 -0.898", "O -0.361 -2.476 2.070", "O -0.639 0.100 2.632", "H -0.273 3.411 2.460", "H 1.992 0.407 1.731", "H -0.512 -2.663 1.112", "H -0.182 -2.437 -3.828", "H -0.206 0.857 -3.456", "H 2.339 -1.273 -1.411", "H -2.925 1.740 0.642", "H -0.045 0.308 3.373", "H 0.254 1.450 -2.031", "H 0.544 -2.776 2.244", "H 1.768 -0.109 0.220", "H 0.862 3.053 -0.785", "H -0.505 -0.875 2.415"], "saddle 4": ["O 0.124 2.252 1.182", "Sn 1.627 0.763 0.489", "O 2.043 0.330 2.439", "O 3.021 -0.411 -0.429", "O 0.112 -0.596 0.372", "Sn -1.869 -0.510 -0.197", "O -1.581 -2.462 -1.010", "O -2.184 1.361 0.624", "O -1.299 0.323 -1.996", "F -3.792 -0.627 -0.823", "F -2.443 -1.386 1.538", "O 0.954 1.443 -1.552", "O 0.629 -2.894 -0.175", "O 2.828 2.401 0.468", "H 0.243 3.129 0.781", "H 0.889 2.409 -1.628", "H 2.708 -1.325 -0.512", "H -2.269 -3.087 -0.732", "H 1.471 -0.392 2.743", "H -0.847 1.956 0.983", "H 0.628 -3.460 0.614", "H -0.470 -2.859 -0.612", "H -1.992 0.885 -2.374", "H 0.523 -1.814 0.171", "H 0.031 1.062 -1.797", "H -2.745 1.315 1.414", "H 3.662 2.194 0.019"]}, "run_times": ["search by a learned potential (OrbMol-v2) plus a model of solvation (27 atoms): 587 s on 32 vCPUs (AMD EPYC).", "convergence of saddles, with the descents to their ends, by B3LYP-D4 in C-PCM water, in PySCF, 18 runs (27 atoms): 473 to 1,071 s each on 16 vCPUs (AMD EPYC, Intel Xeon).", "relaxation of the lowest candidates by B3LYP-D4 in C-PCM water, in PySCF, 10 runs (27 atoms): 134 to 779 s each on 16 vCPUs (AMD EPYC, Intel Xeon).", "search by a learned potential (OrbMol-v2) plus a model of solvation, 5 runs (12 to 27 atoms): 138 to 2,785 s each on 16 vCPUs (AMD EPYC).", "vibrations by B3LYP-D4 in C-PCM water, in PySCF, 9 runs (27 atoms): 691 to 1,628 s each on 32 vCPUs (AMD EPYC, Intel Xeon).", "def2-TZVPD single points in PySCF, in four functionals in SMD water, and in ωB97M-V also in C-PCM and a vacuum, 23 runs (27 atoms): 653 to 1,991 s each on 8 vCPUs (AMD EPYC, Intel Xeon).", "relaxation of the lowest candidates by B3LYP-D4 in C-PCM water, in PySCF (15 atoms): 288 s on 8 vCPUs (AMD EPYC).", "vibrations by B3LYP-D4 in C-PCM water, in PySCF (15 atoms): 254 s on 16 vCPUs (AMD EPYC).", "relaxation of the lowest candidates by B3LYP-D4 in C-PCM water, in PySCF, 7 runs (2 to 12 atoms): 12 to 130 s each on 4 vCPUs (AMD EPYC, Intel Xeon).", "vibrations by B3LYP-D4 in C-PCM water, in PySCF, 6 runs (2 to 12 atoms): 7 to 189 s each on 4 vCPUs (AMD EPYC, Intel Xeon).", "def2-TZVPD single points in PySCF, in four functionals in SMD water, and in ωB97M-V also in C-PCM and a vacuum, 6 runs (2 to 15 atoms): 11 to 378 s each on 4 vCPUs (AMD EPYC, Intel Xeon).", "search by a learned potential (OrbMol-v2) plus a model of solvation, 3 runs (2 to 9 atoms): 11 to 213 s each on 4 vCPUs (AMD EPYC)."]}